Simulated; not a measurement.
{"formula": "SrCaN", "space_group": "C2/m", "property": "relaxed structure and formation energy", "method": {"name": "r²SCAN+rVV10", "program": "dft", "known_error": "On layered crystals in our tests, it missed measured formation enthalpies by 0.08 eV per atom and volumes by 1.9% on average. Its competing phases and elements may have used one too. Put on one zero, their energies agreed within 0.13 meV per atom in nine of ten, but about one magnetic run in fifty ended in another state."}, "notes": ["A learned potential took the relaxation's first steps, and DFT finished it. No distortion of lower symmetry was looked for, except any that an order of spins or orbitals brings, so the crystal may be unstable against one.", "The hull is built from a list of measured and predicted phases of these elements, in the same method. Most of those were relaxed by a learned potential and then loosely by DFT, which in a few left the potential's cell as it was.", "The states at the Fermi level are averaged over about 0.1 eV.", "The formation energy is relative to fcc Sr (ferromagnetic in r²SCAN+rVV10, unlike the real metal; the moments lower that metal by about 8 meV per Sr atom), fcc Ca and N₂ molecules.", "Our list of phases has no other structure of this formula, so none was compared."], "values": {"formation_energy_eV_per_atom": -0.822, "energy_above_hull_meV_per_atom": 5, "cohesive_energy_eV_per_atom": 3.81, "band_gap_eV": 0.0, "states_at_fermi_level_per_eV_per_atom": 0.28, "unenhanced_sommerfeld_coefficient_mJ_per_K2_per_mol_of_atoms": 0.66, "density_g_per_cm3": 2.96, "volume_Å3_per_atom": 26.5, "magnetic_order": "none", "dimensions_of_bonding": 2, "is_polar": false, "nearest_neighbours_Å": {"Ca–N": 2.41, "Sr–N": 2.59}, "neighbours": {"Sr": "3 N (2 at 2.59 and 1 at 2.60 Å) [SrN₃, with angles of 91 and 94°]", "Ca": "3 N (1 at 2.41 and 2 at 2.42 Å) [CaN₃, with angles of 96 and 100°]", "N": "3 Ca (1 at 2.41 and 2 at 2.42 Å) and 3 Sr (2 at 2.59 and 1 at 2.60 Å) [NCa₃Sr₃ octahedron, angles 84 to 100°]"}, "shortest_distances_of_other_pairs_Å": {"Ca–Ca": 3.22, "Sr–Ca": 3.37, "Sr–Sr": 3.53}, "lowest_mixture_of_other_formulas": [{"formula": "Ca2N", "space_group": "R-3m", "share_of_atoms": 0.5, "formation_energy_eV_per_atom": -0.931, "structure_is_from": "the Materials Project"}, {"formula": "Sr2N", "space_group": "R-3m", "share_of_atoms": 0.5, "formation_energy_eV_per_atom": -0.724, "structure_is_from": "the Materials Project"}], "energy_above_that_mixture_meV_per_atom": 5}, "structure": {"cell": {"a": 13.733, "b": 3.704, "c": 6.4, "beta": 102.31}, "sites": [["Sr", "4i", 0.1453, 0, 0.3684], ["Ca", "4i", 0.3396, 0, 0.1246], ["N", "4i", 0.249, 0, 0.7585]], "relaxed_in": "r²SCAN+rVV10", "before_relaxation": {"source": "a calculated one from the Alexandria database", "space_group": "C2/m", "cell": {"a": 13.795, "b": 3.741, "c": 6.45, "beta": 102.76}, "sites": [["Sr", "4i", 0.1445, 0, 0.3667], ["Ca", "4i", 0.3397, 0, 0.1262], ["N", "4i", 0.2493, 0, 0.7587]]}}, "notes_on_the_results": {"notes": ["Through its 3 N, Sr shares edges with 2 Sr and 1 Ca, and corners with 2 Sr (Sr–N–Sr 91°) and 7 Ca. Through its 3 N, Ca shares edges with 1 Sr and 2 Ca, and corners with 7 Sr and 2 Ca (Ca–N–Ca 100°).", "The strongest bonds, judged by their lengths, form layers, and the shortest contact between those is Sr–Ca at 4.55 Å.", "The relaxed crystal is itself among the listed phases, one from Alexandria.", "No moments survive from a start with parallel spins.", "Its electrons could fill whole bands, but these overlap the next by at least 1.46 eV."]}, "run_times": {"relaxation_and_ground_state": ["The learned potential PET-MAD, first guess at the structure, which DFT may not use (6 atoms): 11 s on 4 vCPUs (Intel Xeon).", "r²SCAN+rVV10 single point, 2 runs (6 atoms): 8 s (225 k-points, light settings) and 17 s (72 k-points, spin-polarised) on 4 vCPUs (AMD EPYC).", "r²SCAN+rVV10 single point (6 atoms, 225 k-points, spin-polarised, light settings): 8 s on 16 vCPUs (AMD EPYC).", "r²SCAN+rVV10 relaxation, 2 runs (6 atoms): 14 s (588 k-points, 5 steps) and 15 s (240 k-points, 7 steps) on 16 vCPUs (AMD EPYC).", "r²SCAN+rVV10 single point with band energies (6 atoms, 288 k-points, bands at 404 k-points): 14 s on 16 vCPUs (AMD EPYC).", "Together these used 16 vCPU-minutes."]}}